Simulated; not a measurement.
{"formula": "CrCo2Ni", "space_group": "R-3m", "property": "magnetocrystalline anisotropy and orbital moments", "method": {"name": "r²SCAN with spin–orbit coupling, in the projected form, by second variation, summed by tetrahedra, without the spins' canting", "program": "dft", "known_error": "On 20 ferromagnetic metals in our tests, given their measured structures and orders, it had the measured easy direction for 16 and the anisotropy constant within a factor of two for 10, but another order can reverse its sign. r²SCAN has no unique form for spins that can tilt. On 60 random magnets with small cells, in the DFT code but with smearing, older PAW data and coarser k-meshes, the spin–orbit part in its multicollinear form, which we trust less, differed from the projected form's by a median of 21%, and had the other sign for 6."}, "notes": ["The anisotropy is for 0 K, and includes the dipolar energy. We haven't tested the orbital moments against measurements.", "The remaining notes are on the crystal's structure and ground state.", "r²SCAN puts the magnetic metals Cr, Fe and Co too low in energy beside many of their compounds, so one that has been made can seem unstable, most of all where that element is among its competing phases.", "r²SCAN can give a metal moments that are too large, or that the real one lacks, and can choose the wrong order."], "values": {"anisotropy_constant_MJ_per_m3": 0.55, "anisotropy_energy_meV_per_magnetic_atom": 0.051, "easy_axis": "c", "direction_is_clear_of_the_k_point_error": true, "orbital_moments_μB": {"spins along c": {"Cr1": 0.007, "Cr2": -0.005, "Co": 0.068, "Ni": 0.016}, "spins along a": {"Cr1": -0.004, "Cr2": 0.001, "Co": 0.069, "Ni": 0.013}}}, "structure": {"cell": {"a": 5.016, "c": 18.314}, "sites": [["Cr", "3a", 0, 0, 0], ["Cr", "6c", 0, 0, 0.2213], ["Co", "18h", 0.1612, 0.8388, 0.5541], ["Ni", "9e", 0.5, 0, 0]], "relaxed_in": "r²SCAN", "starting_structure": "a guess, made by putting other elements into another crystal's structure, and relaxing or resizing it with learned potentials"}, "ground_state": {"method": "r²SCAN", "program": "dft", "energy_above_hull_meV_per_atom": 131, "magnetic_order": "ferrimagnetic"}, "notes_on_the_results": {"notes": ["In the calculated order, spins are parallel out to 2.43 Å, and opposed in all of the Co–Cr2 pairs at 2.49 Å and in all at 2.51 Å. An element's sites are numbered as they come in the structure. The real crystal's pattern can be another.", "Spin–orbit coupling is added to the collinear state by second variation. In r²SCAN the spin moments within atomic spheres are Cr1 −2.75, Cr2 −2.70, Co 1.56, Ni 0.07 μB. The magnetic atoms are taken to be those of Cr1, Cr2 and Co.", "The easy axis is c. Spins at right angles to it, along a, cost 0.051 meV per magnetic atom more, so K = 0.55 MJ/m³, to within about 0.02 from the k-points and how they are summed.", "In meV per magnetic atom, the energy along a less that along c is made of +0.055 from spin–orbit coupling in second variation with smearing, +0.000 from removing the smearing and −0.005 from the dipolar fields between the atoms (without a sample's shape). Half the change in each element's spin–orbit energy is Cr −0.001, Co +0.008, Ni +0.048. That splits what two elements cause together equally between them, and would add up to the first part if second order were exact.", "Orbital moments are means over a site's atoms, projected on orthogonalised (Löwdin) atomic orbitals, in second variation, and positive where parallel to the atom's spin.", "The dipolar part is summed over the spin density of the run without spin–orbit coupling. It leaves out each atom's field on itself, taking an atom to be all the points that lie nearest to it. With touching spheres as the atoms, it would be −0.004 meV per magnetic atom, in place of −0.005.", "In its projected form, r²SCAN sees the spin density only along the direction that is being tested, so a tilt of the spins away from that direction has no exchange field. Symmetry lets the spins cant when they lie along some of these directions. The projected form leaves out the energy of that canting, which can exceed the whole anisotropy, and reverse its sign.", "The finest k-mesh has 2,560 points. The directions' energies are summed on it by tetrahedra, which have no smearing but converge more slowly with the k-mesh. The density, the spin and orbital moments and the elements' shares have a Gaussian smearing of 0.1 eV. The PAW data and the cutoff, of 561 eV, are the defaults of the DFT code."]}, "run_times": {"this_property": ["r²SCAN single point (12 atoms, 320 k-points, spin-polarised): 43 s on 4 vCPUs (Intel Xeon).", "NumPy and SciPy, dipolar sum over the spin density: 7 s on 4 vCPUs (Intel Xeon).", "r²SCAN single point with force-theorem magnetic anisotropy, continued from the converged state (12 atoms, 320 k-points, 2,560-point k-mesh for the non-self-consistent bands, spin-polarised): 6.4 min on 4 vCPUs (Intel Xeon).", "Together these used 29 vCPU-minutes."]}}